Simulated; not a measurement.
{"formula": "Sr3LaMn4O12", "space_group": "P-42m", "property": "orbital make-up of the electronic states", "method": {"name": "r²SCAN+U (U = 1.7 eV on Mn), with Löwdin's projections of the states", "program": "our DFT code", "known_error": "In our tests on eleven compounds of Cr to Ni, VASP's U, which acts on other orbitals than our DFT code's, gave the d states 1 to 9 points more of the valence edge, in one made the lowest empty state another band's, and moved the d states' centre up by up to 0.4 eV and the anion's p down by up to 0.6 in the five where those were compared, while another choice of orbitals often changes a share by 10 to 60% of itself."}, "notes": ["Our DFT code projects the states on free atoms' orbitals, made orthogonal by Löwdin's method, and our own script averages over energy, so counts and shares are approximate.", "A shell's centre is the mean energy of the middle 80% of its filled states, over all its element's atoms, and its marks are the means around their 10% and 90% points. Its count includes its share of the bonds, so a formally empty shell has one too.", "What a shell has below the lowest energy that is counted, as in the 2s bands of N, O and F, is left out, so its count can be short.", "Energies are from the Fermi level, and states are counted down to −12 eV. A shell may have gaps between its marks, so its centre is a mean and needn't be a level. Weight in a distant band can pull a mark far out, and the centre too.", "The U lowers the filled states of the shell that it acts on and raises the empty ones, so these figures depend on its size.", "Densities of states are of both spins, and are converged to about 5%, except beside narrow peaks and in dips. Those at the Fermi level are averaged over about 0.1 eV, so beside a steep edge they take in its tail.", "The rest of the states lies in shells that aren't named, such as most elements' outer s, or in no orbital, as between the atoms. Most metals' empty p shells aren't projected on, so their neighbours' counts and shares take in part of that weight.", "The empty d shell of Sr is projected on for the shares, and not for the counts.", "The d shells of Sr and La are wide enough to take in part of the neighbours' states, so their weight in the filled states and at the Fermi level can be too high.", "The f shell of La is empty in the free atom, so its count is mixed in from other states, and its weight in the filled states and at the Fermi level depends much on the projection.", "The remaining notes are on the crystal's structure and ground state.", "r²SCAN+U can choose the wrong magnetic order, or give one to a crystal that really has none."], "caution": "The crystal's structure or ground state is in some doubt; see the notes after the results.", "values": {"filled_shells": {"La 5d": {"electrons_per_atom": 1.1, "centre_eV": -3.45, "lower_mark_eV": -5.8, "upper_mark_eV": -1.7}, "La 4f": {"electrons_per_atom": 0.2, "centre_eV": -2.46, "lower_mark_eV": -5.1, "upper_mark_eV": -1.2}, "Mn 3d": {"electrons_per_atom": 4.8, "centre_eV": -4.51, "lower_mark_eV": -6.1, "upper_mark_eV": -1.5}, "O 2p": {"electrons_per_atom": 5.1, "centre_eV": -3.12, "lower_mark_eV": -5.7, "upper_mark_eV": -1.3}}, "states_at_the_fermi_level_per_eV_per_atom": 0.1, "mean_states_per_eV_per_atom_in_ranges_from_the_fermi_level": {"−1.5 to 0 eV": 0.43, "−0.3 to 0 eV": 0.087, "0 to 0.3 eV": 0.11, "0 to 1.5 eV": 0.091}, "shares_at_the_fermi_level_percent": {"Mn 3d": 59, "O 2p": 31, "the rest": 9}, "states_at_the_fermi_level_per_eV_per_atom_of_its_element": {"Sr 4d": 0.002, "La 5d": 0.003, "La 4f": 0.001, "Mn 3d": 0.3, "O 2p": 0.053}}, "structure": {"cell": {"a": 5.404, "c": 7.729}, "sites": [["Sr", "1a", 0, 0, 0], ["Sr", "1b", 0.5, 0.5, 0.5], ["Sr", "1c", 0, 0, 0.5], ["La", "1d", 0.5, 0.5, 0], ["Mn", "4m", 0, 0.5, 0.2518], ["O", "2e", 0.5, 0, 0], ["O", "2f", 0.5, 0, 0.5], ["O", "4n", 0.2306, 0.2306, 0.2464], ["O", "4n", 0.2757, 0.2757, 0.7563]], "relaxed_in": "r²SCAN+U (U = 1.7 eV on Mn)", "starting_structure": "a calculated one from the Alexandria database"}, "ground_state": {"method": "r²SCAN+U", "program": "our DFT code", "energy_above_hull_meV_per_atom": 10, "magnetic_order": "ferromagnetic", "kind_of_order_is_decided_in_this_method": false}, "notes_on_the_results": {"notes": ["Within 1.5 eV of the Fermi level the density of states, per eV and atom and averaged over about 0.1 eV, is highest (1.31) at the lower end of that range. Within 1.5 eV of the Fermi level it is lowest (0.045) at −0.60 eV.", "The remaining notes are on the crystal's structure and ground state.", "The magnetic order is undecided, since the lowest states are too close to rank with confidence.", "The electrons with a U may settle in several states, and this is the lowest that a search found in this cell.", "The crystal comes out as a metal with its U, which suits insulators: a U favours moments, and an order of charges or orbitals that would open a gap can be missed."]}, "run_times": {"this_property": ["Our DFT code, r²SCAN+U single point with density of states, 2 runs (20 atoms, 245 k-points, 1,296-point k-mesh for the density of states, spin-polarised): 1.9 to 2.2 min each on 16 vCPUs (AMD EPYC).", "Of these, the runs added for the analysis of the shells (methods run: r²SCAN+U) used 30 vCPU-minutes.", "Of these, the runs added for the analysis of the Fermi level (methods run: r²SCAN+U) used 36 vCPU-minutes.", "A calculation may also rest on runs that weren't added for it."]}}